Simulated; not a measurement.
{"formula": "C10H10ClNO", "space_group": "P2_1", "property": "electric field gradients and quadrupole couplings", "method": {"name": "r²SCAN+rVV10", "program": "dft", "known_error": "In our tests on 74 crystals, 83 quadrupole couplings of various elements lay typically 10% from the measured ones, and within 25% four times in five, though small ones can be far off."}, "notes": ["The gradients are for atoms at rest. Vzz is the tensor's principal value of largest size. A coupling is the size of eQVzz/h, for the isotope's tabulated quadrupole moment Q (Stone, IAEA, INDC(NDS)-0833, 2021). A site's number counts its element's sites in the structure's order.", "Our tests had no ²H, and no ¹⁴N in a molecule. Where water or a CH₃, NH₃ or NH₄ group turns, a measured coupling is an average, and can be far smaller.", "The remaining notes are on the crystal's structure and ground state.", "In a crystal of molecules, the gap in r²SCAN+rVV10 was typically 35 to 45% narrower than by G₀W₀ in our tests."], "structure": {"cell": {"a": 5.15, "b": 13.291, "c": 6.596, "beta": 99.69}, "sites": [["C", "2a", 0.0015, 0, 0.4125], ["C", "2a", 0.0832, 0.4658, 0.4136], ["C", "2a", 0.0983, 0.5897, 0.6801], ["C", "2a", 0.2765, 0.5201, 0.3314], ["C", "2a", 0.2843, 0.6474, 0.6025], ["C", "2a", 0.3233, 0.2606, 0.5889], ["C", "2a", 0.3729, 0.4829, 0.1581], ["C", "2a", 0.3492, 0.1264, 0.831], ["C", "2a", 0.3792, 0.6123, 0.4239], ["C", "2a", 0.4395, 0.0357, 0.9216], ["H", "2a", -0.0045, 0.8983, 0.6658], ["H", "2a", 0.032, 0.6177, 0.8173], ["H", "2a", 0.1437, 0.9569, 0.3442], ["H", "2a", 0.1774, 0.2819, 0.6824], ["H", "2a", 0.2041, 0.1725, 0.8895], ["H", "2a", 0.2346, 0.254, 0.4283], ["H", "2a", 0.2941, 0.4124, 0.0907], ["H", "2a", 0.286, 0.75, 0.8128], ["H", "2a", 0.3578, 0.0077, 0.0515], ["H", "2a", 0.4817, 0.3155, 0.6059], ["O", "2a", 0.3758, 0.7333, 0.6926], ["N", "2a", 0.4335, 0.1626, 0.6653], ["Cl", "2a", 0.12, 0.7984, 0.036]], "relaxed_in": "r²SCAN+rVV10", "starting_structure": "a measured one from the Crystallography Open Database"}, "values": {"sites": {"C1": {"Vzz_1e21_V_per_m2": 3.3, "asymmetry": 0.18}, "C2": {"Vzz_1e21_V_per_m2": 2.46, "asymmetry": 0.41}, "C3": {"Vzz_1e21_V_per_m2": 2.17, "asymmetry": 0.27}, "C4": {"Vzz_1e21_V_per_m2": 2.75, "asymmetry": 0.46}, "C5": {"Vzz_1e21_V_per_m2": -2.82, "asymmetry": 0.08}, "C6": {"Vzz_1e21_V_per_m2": 4.49, "asymmetry": 0.14}, "C7": {"Vzz_1e21_V_per_m2": 4.52, "asymmetry": 0.18}, "C8": {"Vzz_1e21_V_per_m2": -3.66, "asymmetry": 0.79}, "C9": {"Vzz_1e21_V_per_m2": -2.32, "asymmetry": 0.28}, "C10": {"Vzz_1e21_V_per_m2": 2.8, "asymmetry": 0.25}, "H1": {"Vzz_1e21_V_per_m2": 2.81, "asymmetry": 0.07, "isotope": "2H", "quadrupole_coupling_size_MHz": 0.194, "highest_NQR_line_MHz": 0.149}, "H2": {"Vzz_1e21_V_per_m2": 2.81, "asymmetry": 0.08, "isotope": "2H", "quadrupole_coupling_size_MHz": 0.194, "highest_NQR_line_MHz": 0.15}, "H3": {"Vzz_1e21_V_per_m2": 2.82, "asymmetry": 0.07, "isotope": "2H", "quadrupole_coupling_size_MHz": 0.195, "highest_NQR_line_MHz": 0.15}, "H4": {"Vzz_1e21_V_per_m2": 2.62, "asymmetry": 0.12, "isotope": "2H", "quadrupole_coupling_size_MHz": 0.181, "highest_NQR_line_MHz": 0.141}, "H5": {"Vzz_1e21_V_per_m2": 2.52, "asymmetry": 0.12, "isotope": "2H", "quadrupole_coupling_size_MHz": 0.174, "highest_NQR_line_MHz": 0.135}, "H6": {"Vzz_1e21_V_per_m2": 2.78, "asymmetry": 0.1, "isotope": "2H", "quadrupole_coupling_size_MHz": 0.192, "highest_NQR_line_MHz": 0.149}, "H7": {"Vzz_1e21_V_per_m2": 2.66, "asymmetry": 0.05, "isotope": "2H", "quadrupole_coupling_size_MHz": 0.184, "highest_NQR_line_MHz": 0.14}, "H8": {"Vzz_1e21_V_per_m2": 2.56, "asymmetry": 0.16, "isotope": "2H", "quadrupole_coupling_size_MHz": 0.177, "highest_NQR_line_MHz": 0.14}, "H9": {"Vzz_1e21_V_per_m2": 2.9, "asymmetry": 0.07, "isotope": "2H", "quadrupole_coupling_size_MHz": 0.2, "highest_NQR_line_MHz": 0.154}, "H10": {"Vzz_1e21_V_per_m2": 2.79, "asymmetry": 0.09, "isotope": "2H", "quadrupole_coupling_size_MHz": 0.193, "highest_NQR_line_MHz": 0.149}, "O": {"Vzz_1e21_V_per_m2": 15.1, "asymmetry": 0.42, "isotope": "17O", "quadrupole_coupling_size_MHz": 9.34, "highest_NQR_line_MHz": 2.71}, "N": {"Vzz_1e21_V_per_m2": -2.74, "asymmetry": 0.5, "isotope": "14N", "quadrupole_coupling_size_MHz": 1.35, "highest_NQR_line_MHz": 1.18}, "Cl": {"Vzz_1e21_V_per_m2": 3.52, "asymmetry": 0.37, "Vzz_axis": "towards a neighbouring H", "isotope": "35Cl", "quadrupole_coupling_size_MHz": 6.95, "highest_NQR_line_MHz": 3.55}}}, "ground_state": {"method": "r²SCAN+rVV10", "program": "dft", "energy_above_hull_meV_per_atom": 203, "magnetic_order": "none"}, "notes_on_the_results": {"notes": ["By Löwdin's projections, Cl's p orbital along the axis of Vzz holds 1.83 electrons, and the two across it 1.94 each on average. These counts move charge from anions to cations, so they compare only between sites with like neighbours, and to about 0.03 electron. In our tests an imbalance of under 0.2 electron followed the gradient poorly."]}, "run_times": {"this_property": ["r²SCAN+rVV10 single point with electric field gradients (46 atoms, 80 k-points): 18 s on 16 vCPUs (AMD EPYC).", "r²SCAN+rVV10 single point (46 atoms, 80 k-points): 26 s on 16 vCPUs (AMD EPYC).", "Together these used 12 vCPU-minutes."]}}